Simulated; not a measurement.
{"formula": "Rb2CdO2", "space_group": "Pbcn", "property": "vacancy", "of": {"defect": "Rb vacancy", "charge": 0}, "method": {"name": "r²SCAN supercell, relaxed in a fixed cell", "program": "dft", "known_error": "In 25 pure metals the vacancy's energy was 0.3 eV from the measured one on average and up to 1.1 eV off, and five vacancies other than O's in compounds with a gap were 0.2 to 1.1 eV too low; no alloy or metallic compound was checked, and of magnetic compounds only two oxides, whose O vacancies were 0.3 and 0.9 eV too high."}, "notes": ["It is in a supercell of 80 atoms that repeats every 12.5 Å.", "In the compound the chemical potential of Rb is at most its element's, and wherever it is lower, the vacancy costs less by as much.", "Only the neutral defect was calculated, though in a crystal with a gap a charged one may cost less.", "The remaining notes are on the crystal's structure and ground state.", "The gap of an oxide of Zn, Cd, In or tetravalent Sn in r²SCAN is often half the real one."], "caution": "Some of these results are doubtful; see the notes after them.", "structure": {"cell": {"a": 10.598, "b": 6.373, "c": 6.272}, "sites": [["Rb", "8d", 0.1556, 0.1103, 0.0991], ["Cd", "4c", 0, 0.5356, 0.25], ["O", "8d", 0.0959, 0.3112, 0.4825]], "relaxed_in": "r²SCAN", "starting_structure": "a calculated one from the Materials Project"}, "values": {"formation_energy_with_its_atom_put_in_its_element_eV": 2.65, "the_same_with_no_atom_moved_eV": 3.26, "element_as": "bcc Rb (space group Im-3m)", "change_of_net_moment_muB": 1.0}, "ground_state": {"method": "r²SCAN", "program": "dft", "energy_above_hull_meV_per_atom": 0, "magnetic_order": "none"}, "notes_on_the_results": {"notes": ["Relaxing moves the nearest atoms: 4 O by 0.05 to 0.19 Å outwards; 1 Cd by 0.13 Å inwards. The only distance that shortens by 0.4 Å or more, to under 3.6 Å, is O–Rb, from 4.04 to 3.08 Å. One further Rb atom moves by 1.1 Å.", "The crystal's gap in r²SCAN is 1.83 eV, and the vacancy leaves 1.0 holes in the valence band or near it.", "Many real oxides, nitrides and halides trap a hole on one or two anions beside a cation's vacancy, and a functional without exact exchange tends to spread it. So such a vacancy's empty levels may lie much deeper in the gap, and nothing here shows that it is a shallow acceptor.", "A learned potential (PET-OMat) gave DFT its first guess, and found no other low minimum by pushing the atoms around this vacancy. From the undistorted crystal, DFT reached the same energy.", "The remaining notes are on the crystal's structure and ground state.", "Learned potentials relaxed some other structures of this formula and put them higher, and DFT didn't calculate them, so one may still be lower."]}, "run_times": {"this_property": ["The learned potential PET-OMat, relaxations of a supercell with a vacancy (79 atoms, 1 defect position): 63 s on 16 vCPUs (AMD EPYC).", "r²SCAN relaxation in a fixed cell, 5 runs (9 k-points): from 67 s (79 atoms, 5 steps) to 2.4 min (79 atoms, spin-polarised, 5 steps) on 16 vCPUs (AMD EPYC), summing to 9.0 min.", "r²SCAN single point, 6 runs (79 atoms, spin-polarised): from 73 s (9 k-points) to 3.0 min (16 k-points) on 16 vCPUs (AMD EPYC), summing to 9.6 min.", "r²SCAN single point, 2 runs (20 atoms): 19 s (36 k-points) and 26 s (64 k-points) on 4 vCPUs (AMD EPYC).", "Together these used 5.3 vCPU-hours.", "Its runs, timed or not, include those on the perfect crystal, but not any shared ones behind its element's energy."]}}